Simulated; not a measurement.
{"formula": "SiO2", "space_group": "P3_221", "property": "point defect", "of": {"defect": "Mg on Si's site"}, "method": {"name": "HSE06 supercell at one k-point, with the atoms relaxed from where r²SCAN left them after a search in PBEsol, and corrected for its size", "program": "VASP 6.6.1, with our DFT code for the band gap and the permittivities, and pydefect 0.10.1 for the correction", "known_error": "This sort of defect wasn't checked systematically, but donors' levels deeper than 0.1 eV were 0.3 eV from measured ones on average, and anion vacancies' 0.5 eV; those tests had no relaxation in the hybrid. This method failed a later check on impurities of many sorts, though it would have passed without the cases in Ge. It missed 11 of 52 measured levels, and we allowed at most a fifth. With each missed one put at a band edge, it was off by 17% of the gap on average, and a guess of mid-gap by 24%. That leaves out 54 more, which it hadn't settled or hadn't been run for. Of the 33 in hosts other than Ge it missed 2, and was off by 9%, against that guess's 24%."}, "notes": ["Charges from +2 to −2 were calculated, in a supercell of 72 atoms whose images lie 9.8 Å apart. There, at one mean-value k-point, away from Γ, VASP relaxed 24 defect structures with PBEsol, and then, with r²SCAN, the best at each charge that the defect held. A relaxation stops, often at its first step in the second functional, once it is predicted to gain under 4 meV more in the first or 8 meV in the second, and that gain is counted. One that runs out of steps may have up to 50 meV left. The size correction (after Kumagai and Oba) uses a static permittivity of 4.4 to 4.6 by axis.", "Each charge's spin was chosen at a k-point that splits degenerate levels, and in PBEsol unless another came close there, so a higher one may be the true one. Only the nearest neighbours are listed, so longer bonds may be left out.", "The remaining notes are on the crystal's structure and ground state.", "The gap in r²SCAN is typically 20 to 30% too narrow, by our tests."], "caution": "Some of these results are doubtful; see the notes after them.", "structure": {"cell": {"a": 4.923, "c": 5.418}, "sites": [["Si", "3a", 0.4693, 0, "2/3"], ["O", "6c", 0.1448, 0.7315, 0.5483]], "relaxed_in": "r²SCAN", "starting_structure": "a measured one from the Crystallography Open Database"}, "values": {"stable_charges": null, "transition_levels": null}, "ground_state": {"method": "r²SCAN", "program": "our DFT code", "energy_above_hull_meV_per_atom": 0, "magnetic_order": "none"}, "notes_on_the_results": {"notes": ["The defect's levels aren't settled, since at a charge of +2 and 0 the whole cell rearranged. Started from the same rearrangement, the perfect supercell gains nothing that matters in PBEsol, so the rearrangement is the defect's own, and reaches too far for this cell. The study goes on without counting those runs of the defect, so none of the numbers below is settled. That leaves no calculated state at a charge of 0, though one there may be stable. It may lie far lower, so any formation energy below may be far too high, and any charge beyond those that were calculated is a guess.", "VASP then relaxed the perfect cell and six of the defect's structures in HSE06, on the same lattice. The perfect cell's atoms moved by up to 0.02 Å, which gained 0.05 eV, and the defect's structures were given the same moves beforehand. The valence-band top is the perfect cell's highest level, moved by r²SCAN's step from its k-point to the true top. The gap of 7.81 eV is HSE06's by our DFT code on r²SCAN's structure, plus the 0.03 eV by which relaxing widened it at the cell's k-point.", "As the Fermi level rises through the gap, the defect's charge goes from +2 to +1, then −1, then −2. (+2/+1) lies 0.04 eV above the valence-band top and 7.77 eV below the conduction-band bottom. (+1/−1) isn't settled: at a charge of 0, a state that holds its hole may be missing. Whatever that state's energy, the charges +1 and −1 cross 1.47 eV above the valence-band top and 6.34 eV below the conduction-band bottom, so the acceptor level is at least that deep. The charge of +1 may not be stable at all, since the state at a charge of 0 may lie lower. (−1/−2) lies 2.98 eV above the valence-band top and 4.83 eV below the conduction-band bottom.", "Counting from the valence-band top, the study from r²SCAN's energies, in HSE06's gap of 7.78 eV on r²SCAN's structure, has (0/−1) not settled; (−1/−2) at 4.13 eV. That study's energy at a charge of −1 isn't plain r²SCAN's, whose self-interaction tends to spread a carrier. The trapped hole's energy is taken from its orbital, as calculated in the same structure without that carrier.", "At a charge of −2, it has 4 O at 1.89 Å, where Si had 4 O at 1.61 Å. At a charge of −1, with one unpaired electron and 74% of the atoms' spin on one O, it has 4 O at 1.84 to 2.03 Å, where Si had 4 O at 1.61 Å, and lies 0.4 Å off the site. At a charge of +1, with three unpaired electrons and 83% of the atoms' spin on four O, it has 4 O at 1.87 to 1.94 Å, where Si had 4 O at 1.61 Å. At a charge of +2, with four unpaired electrons and 81% of the atoms' spin on four O, it has 4 O at 1.92 to 1.97 Å, where Si had 4 O at 1.61 Å, and lies 0.3 Å off the site.", "The defect's own relaxation in HSE06 gained 0.10 eV at +2, 0.13 eV at +1, 0.03 eV at −1 and 0.01 eV at −2. With self-interaction taken out, the study in r²SCAN traps a hole 4.13 eV from the valence-band top, at a charge of −1. Methods can differ by half an eV or more on such a carrier, even on one structure.", "At a charge of −1 the defect can capture an electron from the conduction-band bottom, which frees 4.83 eV. Its luminescence isn't settled, since its levels aren't, so these numbers are only for information. The atoms then move, by 2.0 amu^½ Å in mass-weighted distance, and give 1.38 eV to phonons, so the emission peaks at 3.45 eV. Of that relaxation, 0.41 eV is the correction for the cell's size, mostly for the ions' polarisation beyond it. The motion and its forces are only those within the cell. By the forces that set off that motion, the phonons' mean energy is 93 meV, and so the Huang–Rhys factor is 15. That makes the band 0.85 eV wide at half its height in the cold, and 0.87 eV at 300 K. The two states' parabolas cross 2.2 eV up, which is the classical barrier to capture without light. Any error in HSE06's gap passes into these energies.", "At a charge of +2 and 0 at least one starting structure didn't settle, or rearranged the whole cell, and is left out. That near the valence-band top, and at so high a charge, (+2/+1) may not lie in the gap at all, given the error of the correction for the cell's size.", "No functional gave this defect settled charges or levels, so there are none to compare."]}, "run_times": {"this_property": ["Our DFT code, r²SCAN single point (9 atoms, 5×5×5 k-mesh): 3 s on 4 vCPUs (AMD EPYC).", "Our DFT code, HSE06 single point with band energies (9 atoms, 4×4×4 k-mesh, bands at 3 k-points): 11 s on 16 vCPUs (AMD EPYC).", "Our DFT code, r²SCAN single point with band energies (9 atoms, 180 k-points, bands at 4 k-points): 4 s on 4 vCPUs (AMD EPYC).", "Our DFT code, r²SCAN DFPT Γ-point phonons, permittivity and Born charges with their ground state (9 atoms, 5×5×5 k-mesh, further k-points of its own for the field's response): 11 s on 16 vCPUs (AMD EPYC).", "pydefect, finite-size charge corrections, 35 runs: 2 to 4 s each on 4 vCPUs, summing to 79 s.", "Its runs, timed or not, include those on the perfect crystal, and the semilocal search for the defect's structures."]}}